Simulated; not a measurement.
{"formula": "CaCuScSe3", "space_group": "P2_1/m", "property": "refractive index and optical absorption", "method": {"name": "r²SCAN by independent particles, moved to HSE06's gap, without excitons, local fields, phonons or spin–orbit coupling", "program": "dft", "known_error": "In our tests on 54 crystals with direct gaps over 1.2 eV, it missed the refractive index measured below the gap by 3% on average, while Abbe numbers were about a quarter too high, and absorption near the edge was often only half the measured."}, "notes": ["The onsets share the error of HSE06's gap. In our tests on 80 compounds of Cu or Ag, HSE06 missed the measured gap by 0.35 eV on average, and was usually too narrow.", "The remaining notes are on the crystal's structure and ground state.", "r²SCAN puts Cu's and Ag's filled d levels too high, so such a compound's gap is typically 0.6 to 1.1 eV too narrow, and can close."], "caution": "Some of these results are doubtful; see the notes after them.", "values": {"refractive_index_at_long_wavelengths": 2.71, "electronic_permittivity": 7.33, "refractive_index_at_589_nm": 3.05, "refractive_index_at_589_nm_by_polarisation": {"at 31° from a": 2.91, "along b": 3.07, "at 45° from c": 3.18}, "birefringence_at_long_wavelengths": 0.15, "birefringence_at_589_nm": 0.27, "abbe_number": null, "onset_of_direct_absorption_at_1_per_μm_eV": 2.04, "onset_above_band_gap_eV": 0.81, "onset_of_direct_absorption_at_10_per_μm_eV": 2.81, "direct_absorption_at_589_nm_per_μm": 1.3, "efficiency_of_an_ideal_solar_cell_0.5_μm_thick_by_direct_absorption_percent": 13.8}, "structure": {"cell": {"a": 7.959, "b": 3.889, "c": 8.827, "beta": 103.99}, "sites": [["Ca", "2e", 0.1953, 0.25, 0.2491], ["Cu", "2e", 0.0807, 0.25, 0.5837], ["Sc", "2e", 0.6757, 0.25, 0.1671], ["Se", "2e", 0.0969, 0.25, 0.8627], ["Se", "2e", 0.5664, 0.25, 0.8448], ["Se", "2e", 0.7554, 0.25, 0.4798]], "relaxed_in": "r²SCAN", "starting_structure": "a calculated one from the Alexandria database"}, "ground_state": {"method": "r²SCAN", "program": "dft", "energy_above_hull_meV_per_atom": 0, "magnetic_order": "none"}, "notes_on_the_results": {"notes": ["Every transition is moved up by 0.63 eV, which makes the least direct gap 1.26 eV, as in HSE06. The band gap in HSE06 is 1.23 eV, and without phonons nothing is absorbed between the two.", "The transition across r²SCAN's least direct gap, at Γ, is forbidden or nearly so: its Kane energy 2|p|²/m is under 0.01 eV. The first transition at that point whose mean Kane energy is 1 eV or more lies 1.41 eV higher.", "Direct absorption that is under 1 per μm, but can still matter in a thick piece, begins at the least direct gap of 1.26 eV.", "Some polarisation reaches 1 per μm at 1.91 eV, and at 2.10 eV all of them do, a spread of 0.19 eV. The first polarisation lies at 35° from a and the last at 11° from a, 46° apart.", "Up to 8 eV, the mean ε₂, smoothed by 0.1 eV, has peaks of 7.1 at 3.4 eV, 8.0 at 4.8 eV and 8.6 at 6.0 eV.", "Light of 589 nm lies above the direct gap, so the index there is the real part of a complex one, which we haven't tested and which can change fast with the wavelength. The mean index rises by 0.3540 from 656 to 486 nm, for an Abbe number of 5.8, which doesn't count, since the crystal absorbs at or near those wavelengths.", "Sunlight (AM1.5G) offers 38.4 mA/cm² above the band gap of 1.23 eV, of which a film 500 nm thick on a mirror, with no reflection at its front, absorbs 16.4. With only the radiative loss of a perfect absorber with that gap, a film's efficiency would be 13.8%. That is as uncertain as the absorption near the edge.", "The shift exceeds the gap that it corrects, so the strength of the absorption near the edge is uncertain."]}, "run_times": {"this_property": ["HSE06 single point with band energies (12 atoms, 70 k-points, bands at 3 k-points): 48 s on 16 vCPUs (AMD EPYC).", "r²SCAN single point with independent-particle optics, 2 runs (12 atoms, 120 k-points): 42 s (1 k-point for the optics, 38 empty bands) and 18 min (71 empty bands, k·p interpolation between the k-points) on 4 vCPUs (AMD EPYC).", "Together these used 88 vCPU-minutes."]}}